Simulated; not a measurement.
{"formula": "Cu2ZnGeTe3S", "space_group": "Cm", "property": "point defect", "of": {"defect": "N on S's site"}, "method": {"name": "HSE06 supercell at one k-point, with the atoms held where r²SCAN+rVV10 left them after a search in PBEsol, and corrected for its size", "program": "VASP 6.6.1, with our DFT code for the band gap and the permittivities, and pydefect 0.10.1 for the correction", "known_error": "Only two deep acceptors' levels were checked, which were 0.06 and 0.13 eV deeper than measured; those tests had no host whose gap r²SCAN closes."}, "notes": ["Charges from +1 to −1 were calculated, in a supercell of 48 atoms whose images lie 10.9 Å apart. There, at one mean-value k-point, away from Γ, VASP relaxed ten defect structures with PBEsol, and then, with r²SCAN+rVV10, the best at each charge that the defect held. A relaxation stops, often at its first step in the second functional, once it is predicted to gain under 4 meV more in the first or 8 meV in the second, and that gain is counted. One that runs out of steps may have up to 50 meV left. The size correction (after Kumagai and Oba) uses a static permittivity of 10.8 to 11.8 by axis, from our DFT code's perturbation theory with r²SCAN. That functional gives this crystal next to no gap, so the permittivity is a rough one, from a coarse k-mesh that avoids the points of high symmetry, and with the response to a field in HSE06.", "A shallow level's depth isn't the hybrid's own, since the model takes its mass and permittivity from the study in r²SCAN.", "The remaining notes are on the crystal's structure and ground state.", "r²SCAN+rVV10 puts Cu's and Ag's filled d levels too high, so such a compound's gap is typically 0.6 to 1.1 eV too narrow, and can close."], "caution": "Some of these results are doubtful; see the notes after them.", "values": {"host_band_gap_eV": 0.49, "stable_charges": [0, -1], "transition_levels": [{"charges": "0/-1", "above_valence_band_eV": 0.05, "below_conduction_band_eV": 0.44, "kind": "shallow acceptor"}]}, "structure": {"cell": {"a": 8.185, "b": 8.263, "c": 7.051, "beta": 124.96}, "sites": [["Cu", "4b", 0, 0.2235, 0], ["Zn", "2a", 0.4655, 0, 0.4591], ["Ge", "2a", 0.0059, 0, 0.4673], ["Te", "2a", 0.613, 0, 0.2034], ["Te", "4b", 0.1221, 0.2503, 0.7407], ["S", "2a", 0.112, 0, 0.2246]], "relaxed_in": "r²SCAN+rVV10", "starting_structure": "a calculated one from the Open Quantum Materials Database"}, "ground_state": {"method": "r²SCAN+rVV10", "program": "our DFT code", "energy_above_hull_meV_per_atom": 61, "magnetic_order": "none"}, "notes_on_the_results": {"notes": ["VASP then ran HSE06 on two of the defect's structures and on the perfect cell, with the atoms held. Those are the states that were stable in r²SCAN or might become so, and the hybrid hasn't tested any other charge. The valence-band top is the perfect cell's highest level, moved by r²SCAN's step from its k-point to the true top, and the gap of 0.5 eV is HSE06's by our DFT code. Spin–orbit coupling is left out, and may narrow that gap by up to a few tenths of an eV.", "As the Fermi level rises through the gap, the defect's charge goes from 0 to −1. (0/−1) is shallow: no deeper state of its hole was found, and a hydrogen-like model with a calculated band mass of 0.44 free-electron masses binds it by roughly 0.046 eV. No positive state was found to be stable in the gap.", "Counting from the valence-band top, the study from r²SCAN+rVV10's energies, in the same gap, has (0/−1) shallow, about 0.046 eV from the valence-band top by a hydrogen-like model.", "At a charge of −1, it has 1 Ge at 1.85 Å, 2 Cu at 1.96 Å and 1 Zn at 1.99 Å, where S had 2 Cu at 2.26 Å, 1 Ge at 2.32 Å and 1 Zn at 2.37 Å.", "In HSE06 some of the charge is in a band at a charge of 0, so that state is left out.", "These further numbers aren't settled. A state at a charge of 0 isn't counted, since some of the charge is in a band. If it is counted, then by HSE06's own states, at 0 and −1, (0/−1) lies 0.01 eV inside the valence band. The energy of so spread a hole depends on the cell. At its one k-point, the perfect crystal's highest filled level lies 0.27 eV below the valence-band top, and the hole gains up to 0.11 eV by exchange with itself.", "With so narrow a gap in r²SCAN the bands are far from parabolic, so the band mass is rough, and so is a shallow level's depth. Only the nearest neighbours are listed, so longer bonds may be left out.", "In r²SCAN+rVV10 the crystal's bands meet or nearly do, so its step to the valence-band top is rough."]}, "run_times": {"this_property": ["Our DFT code, r²SCAN single point, 2 runs (8 atoms): 25 s (60 k-points) and 35 s (200 k-points) on 4 vCPUs (Intel Xeon).", "Our DFT code, r²SCAN single point with band energies, 4 runs (8 atoms): from 14 s (100 k-points, bands at 4 k-points) to 1.8 min (128 k-points, bands at 1,053 k-points) on 4 vCPUs (Intel Xeon), summing to 3.5 min.", "Our DFT code, HSE06 single point with band energies, 2 runs (8 atoms, 75 k-points): 76 s (bands at 5 k-points) and 1.9 min (bands at 3 k-points) on 16 vCPUs (AMD EPYC).", "Our DFT code, HSE06 single point (8 atoms, 75 k-points): 72 s on 16 vCPUs (AMD EPYC).", "Our DFT code, r²SCAN DFPT permittivity and Born charges with their ground state, stopped by an error (8 atoms, 45 k-points): 2.5 min on 16 vCPUs (AMD EPYC).", "Our DFT code, HSE06 DFPT permittivity and Born charges with their ground state (8 atoms, 45 k-points): 14 min on 16 vCPUs (AMD EPYC).", "Our DFT code, r²SCAN DFPT Γ-point phonons with their ground state (8 atoms, 45 k-points): 30 min on 4 vCPUs (AMD EPYC 9R45).", "pydefect, finite-size charge corrections, 10 runs: 2 to 3 s each on 4 vCPUs, summing to 21 s.", "Its runs, timed or not, include those on the perfect crystal, and the semilocal search for the defect's structures."]}}